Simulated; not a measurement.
{"formula": "Sr2Sn(OH)8", "space_group": "P2_1/c", "property": "orbital make-up of the electronic states", "method": {"name": "r²SCAN+rVV10, with Löwdin's projections of the states", "program": "our DFT code", "known_error": "In our tests on 61 crystals, our DFT code and VASP agreed within 0.05 eV on a centre and 1 point on a share nine times in ten, but another choice of orbitals often changes a share by 10 to 60% of itself, and typically moves a centre by 0.1 eV, or by 0.3 for an early metal's d and 0.7 for a metal's p."}, "notes": ["Our DFT code projects the states on free atoms' orbitals, made orthogonal by Löwdin's method, and our own script averages over energy, so counts and shares are approximate.", "A shell's centre is the mean energy of the middle 80% of its filled states, over all its element's atoms, and its marks are the means around their 10% and 90% points. Its count includes its share of the bonds, so a formally empty shell has one too.", "What a shell has below the lowest energy that is counted, as in the 2s bands of N, O and F, is left out, so its count can be short.", "Energies are from the valence-band top, and states are counted down to −12 eV, or −17 for Sn 5s. A shell may have gaps between its marks, so its centre is a mean and needn't be a level. Weight in a distant band can pull a mark far out, and the centre too.", "The shares of the highest filled and the lowest empty state are means over any states that are degenerate with them. Those within 0.3 eV can differ, since a flatter band nearby can outweigh that state.", "The empty d shell of Sr is projected on for the shares, and not for the counts.", "The d shell of Sr is wide enough to take in part of the neighbours' states, so its weight in the filled states can be too high.", "These states are calculated without spin–orbit coupling, which would split Sn 5p.", "The remaining notes are on the crystal's structure and ground state.", "The gap in r²SCAN+rVV10 is typically 20 to 30% too narrow, by our tests."], "caution": "Some of these results are doubtful; see the notes after them.", "values": {"filled_shells": {"Sn 5s": {"electrons_per_atom": 0.7, "centre_eV": -6.5, "lower_mark_eV": -7.1, "upper_mark_eV": -3.9}, "Sn 5p": {"electrons_per_atom": 1.0, "centre_eV": -3.97, "lower_mark_eV": -5.8, "upper_mark_eV": -2.0}, "O 2p": {"electrons_per_atom": 5.1, "centre_eV": -2.04, "lower_mark_eV": -5.3, "upper_mark_eV": -0.2}, "H 1s": {"electrons_per_atom": 0.3, "centre_eV": -4.84, "lower_mark_eV": -6.2, "upper_mark_eV": -3.2}}, "shares_within_0.3_eV_of_the_valence_band_top_percent": {"O 2p": 95, "Sr 4d": 2, "the rest": 2}, "shares_within_0.3_eV_of_the_conduction_band_bottom_percent": {"H 1s": 13, "Sn 5s": 13, "O 2p": 10, "Sr 4d": 2, "the rest": 62}, "shares_of_the_highest_filled_state_percent": {"O 2p": 96, "Sr 4d": 1, "the rest": 2}, "shares_of_the_lowest_empty_state_percent": {"H 1s": 13, "Sn 5s": 12, "O 2p": 7, "Sr 4d": 2, "the rest": 66}}, "structure": {"cell": {"a": 6.816, "b": 10.601, "c": 5.824, "beta": 115.85}, "sites": [["Sr", "4e", 0.2915, 0.1187, 0.6463], ["Sn", "2a", 0, 0, 0], ["O", "4e", 0.0901, 0.1775, 0.9252], ["O", "4e", 0.1021, 0.5726, 0.2418], ["O", "4e", 0.3058, 0.5203, 0.7881], ["O", "4e", 0.4356, 0.7347, 0.4409], ["H", "4e", 0.0417, 0.7237, 0.6792], ["H", "4e", 0.2221, 0.6327, 0.3383], ["H", "4e", 0.3267, 0.6082, 0.8518], ["H", "4e", 0.5738, 0.2098, 0.2237]], "relaxed_in": "r²SCAN+rVV10", "starting_structure": "a calculated one from the Materials Project"}, "ground_state": {"method": "r²SCAN+rVV10", "program": "our DFT code", "energy_above_hull_meV_per_atom": 38, "magnetic_order": "none"}, "notes_on_the_results": {"notes": ["The rest of the states lies in shells that aren't named, such as most elements' outer s, or in no orbital, as between the atoms. At the conduction-band bottom it is so large that the named shells are a poor description. Most metals' empty p shells aren't projected on, so their neighbours' counts and shares take in part of that weight.", "The remaining notes are on the crystal's structure and ground state.", "The crystal's relaxation moved far from the starting structure.", "The crystal lies 38 meV per atom above another structure of this formula, a measured one (COD 1522227) in space group P2_1/c too but with its atoms arranged differently."]}, "run_times": {"this_property": ["Our DFT code, r²SCAN+rVV10 single point with density of states, 2 runs (38 atoms, 60 k-points, 594-point k-mesh for the density of states): 67 to 70 s each on 16 vCPUs (AMD EPYC).", "Of these, the runs added for the analysis of the shells (methods run: r²SCAN+rVV10) used 19 vCPU-minutes.", "Of these, the runs added for the analysis of the band edges (methods run: r²SCAN+rVV10) used 18 vCPU-minutes.", "A calculation may also rest on runs that weren't added for it."]}}